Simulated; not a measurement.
{"formula": "Y6Rh2AsTe3", "space_group": "C2/m", "property": "electric field gradients and quadrupole couplings", "method": {"name": "r²SCAN+rVV10", "program": "dft", "known_error": "In our tests on 74 crystals, 83 quadrupole couplings of various elements lay typically 10% from the measured ones, and within 25% four times in five, though small ones can be far off."}, "notes": ["Spin–orbit coupling is left out, which can move the gradients at and beside Te. In our tests it moved some heavy elements' by next to nothing, and Bi's in Bi₂Se₃ by over half."], "caution": "Some of these results are doubtful; see the notes after them.", "values": {"sites": null}, "structure": {"cell": {"a": 7.178, "b": 12.449, "c": 7.513, "beta": 108.86}, "sites": [["Y", "4i", 0.2716, 0, 0.7894], ["Y", "8j", 0.2406, 0.1713, 0.212], ["Rh", "4g", 0, 0.3329, 0], ["As", "2a", 0, 0, 0], ["Te", "2d", 0, 0.5, 0.5], ["Te", "4h", 0, 0.1635, 0.5]], "relaxed_in": "r²SCAN+rVV10", "starting_structure": "a calculated one from the Alexandria database"}, "ground_state": {"method": "r²SCAN+rVV10", "program": "dft", "energy_above_hull_meV_per_atom": 89, "magnetic_order": "none"}, "notes_on_the_results": {"notes": ["The gradients are for atoms at rest. Vzz is the tensor's principal value of largest size, in 10²¹ V/m², and η its asymmetry. C_Q is the size of eQVzz/h, for ⁷⁵As, which has spin 3/2 and Q = +311 mb (Stone, IAEA, INDC(NDS)-0833, 2021). A site's number counts its element's sites in the structure's order. None is given as a value, since a gradient at As didn't settle.", "The gradient at As didn't settle, since its Vzz of about +0.11 changes by 0.05 on a coarser mesh of k-points.", "Vzz at other sites: Y1 +1.96, Y2 +1.87, Rh −1.79, Te1 +6.76 (with η = 0.84, so of unsure sign), Te2 +6.79.", "At another element's site that isn't called unsure, a coarser mesh of k-points may change the gradient by up to a quarter, or by 0.04 × 10²¹ V/m² where it is small."]}, "run_times": {"this_property": ["r²SCAN+rVV10 single point with electric field gradients, 2 runs (12 atoms): 16 s (288 k-points) and 57 s (648 k-points) on 16 vCPUs."]}}